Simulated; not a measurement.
{"series": "Core levels of the products of the adsorption of HBr on amorphous HfO₂", "what_changes": "how the surface is ended", "about": "These values are gathered from the members' own records, and the series may have further members that aren't given here. A pair of members is compared in the methods that have both. The methods disagree on it if two put it in opposite orders, each by more than any stated margin, and it's otherwise too close to tell if one is within that margin. Signs are counted likewise. A percentage is null where the mean size is within the margin. Agreement between methods doesn't show that they're right.", "quantities": [{"quantity": "Br 3d5/2 binding energy from the clean face's vacuum level, in eV", "methods_and_checks": ["Plane-wave PAW DFT in VASP 6.6.1, as the difference of total energies with and without a core hole, corrected on a surface for the hole's periodic images. Each functional takes the same structure, which r²SCAN+rVV10 in our DFT code relaxed, mostly from a learned potential's proposal. Each element's binding energies are tied to one measured line, so the functionals' agreement on their size shows little, and it's their changes between members that test them. The runs have a frozen core, and on our test molecules r²SCAN's 2p shifts of Al, Si, P and S were on average 6 to 7% larger than all-electron PySCF's, by up to 0.6 eV, and some metals' were off by as large a share or more. A small shift whose initial- and final-state parts nearly cancel can be off by a larger one. A member with unlike atoms of an element gives the sort that its note names. Unless the quantity names an element, that atom can be of another element from one member to the next, as the one that binds comes first. Outside metals each face has its own zero, its vacuum level, so a change of binding energy between faces includes that of their potentials, and spectra wouldn't show it as it stands. Members can differ in their site and coverage, and their own records have the known errors."], "members": [{"member": "bare amorphous HfO₂", "note": "3d5/2 of Br, bonded to Hf of the surface; its sort is unchecked against measurements", "r²SCAN": 73.87, "HSE06": 73.89, "PBEsol": 73.93}, {"member": "amorphous HfO₂ with 6.7 F per nm²", "note": "3d5/2 of Br, bonded to Hf of the surface; its sort is unchecked against measurements", "r²SCAN": 73.61, "HSE06": 73.62, "PBEsol": 73.65}, {"member": "amorphous HfO₂ with 6.7 OH per nm²", "note": "3d5/2 of Br (which has no bond to the surface); its sort is unchecked against measurements", "r²SCAN": 72.59, "HSE06": 72.57, "PBEsol": 72.73}], "agreement": {"margin": 0.1, "all methods": {"on_each_member's_sign": {"agree": 3, "disagree": 0}, "on_each_pair's_order": {"agree": 3, "disagree": 0}}, "HSE06 against r²SCAN": {"on_each_member's_sign": {"agree": 3, "disagree": 0}, "on_each_pair's_order": {"agree": 3, "disagree": 0}, "mean_difference": 0.00333, "mean_absolute_difference_as_percent_of_the_mean_size": 0.0, "mean_absolute_difference_in_changes_between_members_as_percent_of_their_mean_size": 3.1}, "PBEsol against r²SCAN": {"on_each_member's_sign": {"agree": 3, "disagree": 0}, "on_each_pair's_order": {"agree": 3, "disagree": 0}, "mean_difference": 0.08, "mean_absolute_difference_as_percent_of_the_mean_size": 0.1, "mean_absolute_difference_in_changes_between_members_as_percent_of_their_mean_size": 7.8}}}, {"quantity": "shift from free HBr's Br bonded to H, in eV", "methods_and_checks": ["Plane-wave PAW DFT in VASP 6.6.1, as the difference of total energies with and without a core hole, corrected on a surface for the hole's periodic images. Each functional takes the same structure, which r²SCAN+rVV10 in our DFT code relaxed, mostly from a learned potential's proposal. Each element's binding energies are tied to one measured line, so the functionals' agreement on their size shows little, and it's their changes between members that test them. The runs have a frozen core, and on our test molecules r²SCAN's 2p shifts of Al, Si, P and S were on average 6 to 7% larger than all-electron PySCF's, by up to 0.6 eV, and some metals' were off by as large a share or more. A small shift whose initial- and final-state parts nearly cancel can be off by a larger one. A member with unlike atoms of an element gives the sort that its note names. Unless the quantity names an element, that atom can be of another element from one member to the next, as the one that binds comes first. Outside metals each face has its own zero, its vacuum level, so a change of binding energy between faces includes that of their potentials, and spectra wouldn't show it as it stands. Members can differ in their site and coverage, and their own records have the known errors."], "members": [{"member": "bare amorphous HfO₂", "note": "3d5/2 of Br, bonded to Hf of the surface; counted from free HBr's Br bonded to H; its sort is unchecked against measurements", "r²SCAN": -3.49, "HSE06": -3.47, "PBEsol": -3.43}, {"member": "amorphous HfO₂ with 6.7 F per nm²", "note": "3d5/2 of Br, bonded to Hf of the surface; counted from free HBr's Br bonded to H; its sort is unchecked against measurements", "r²SCAN": -3.75, "HSE06": -3.74, "PBEsol": -3.72}, {"member": "amorphous HfO₂ with 6.7 OH per nm²", "note": "3d5/2 of Br (which has no bond to the surface); counted from free HBr's Br bonded to H; its sort is unchecked against measurements", "r²SCAN": -4.77, "HSE06": -4.79, "PBEsol": -4.63}], "agreement": {"margin": 0.1, "all methods": {"on_each_member's_sign": {"agree": 3, "disagree": 0}, "on_each_pair's_order": {"agree": 3, "disagree": 0}}, "HSE06 against r²SCAN": {"on_each_member's_sign": {"agree": 3, "disagree": 0}, "on_each_pair's_order": {"agree": 3, "disagree": 0}, "mean_difference": 0.00333, "mean_absolute_difference_as_percent_of_the_mean_size": 0.4, "mean_absolute_difference_in_changes_between_members_as_percent_of_their_mean_size": 3.1}, "PBEsol against r²SCAN": {"on_each_member's_sign": {"agree": 3, "disagree": 0}, "on_each_pair's_order": {"agree": 3, "disagree": 0}, "mean_difference": 0.0767, "mean_absolute_difference_as_percent_of_the_mean_size": 1.9, "mean_absolute_difference_in_changes_between_members_as_percent_of_their_mean_size": 8.6}}}, {"quantity": "shift from the substrate's own line, of a surface atom that the species has changed, in eV", "methods_and_checks": ["Plane-wave PAW DFT in VASP 6.6.1, as the difference of total energies with and without a core hole, corrected on a surface for the hole's periodic images. Each functional takes the same structure, which r²SCAN+rVV10 in our DFT code relaxed, mostly from a learned potential's proposal. Each element's binding energies are tied to one measured line, so the functionals' agreement on their size shows little, and it's their changes between members that test them. The runs have a frozen core, and on our test molecules r²SCAN's 2p shifts of Al, Si, P and S were on average 6 to 7% larger than all-electron PySCF's, by up to 0.6 eV, and some metals' were off by as large a share or more. A small shift whose initial- and final-state parts nearly cancel can be off by a larger one. A member with unlike atoms of an element gives the sort that its note names. Unless the quantity names an element, that atom can be of another element from one member to the next, as the one that binds comes first. Outside metals each face has its own zero, its vacuum level, so a change of binding energy between faces includes that of their potentials, and spectra wouldn't show it as it stands. Members can differ in their site and coverage, and their own records have the known errors."], "members": [{"member": "bare amorphous HfO₂", "note": "4f7/2 of surface Hf bonded to 5 O, and to Br of the species; its sort is unchecked against measurements", "r²SCAN": 0.27, "HSE06": 0.27, "PBEsol": 0.24}, {"member": "amorphous HfO₂ with 6.7 F per nm²", "note": "4f7/2 of surface Hf bonded to 5 O and F, and to Br of the species; its sort is unchecked against measurements", "r²SCAN": 0.5, "HSE06": 0.51, "PBEsol": 0.45}, {"member": "amorphous HfO₂ with 6.7 OH per nm²", "note": "1s of surface O bonded to 2 H and Hf; its sort is unchecked against measurements", "r²SCAN": 3.14, "HSE06": 3.15, "PBEsol": 2.89}], "agreement": {"margin": 0.1, "all methods": {"on_each_member's_sign": {"agree": 3, "disagree": 0}, "on_each_pair's_order": {"agree": 3, "disagree": 0}}, "HSE06 against r²SCAN": {"on_each_member's_sign": {"agree": 3, "disagree": 0}, "on_each_pair's_order": {"agree": 3, "disagree": 0}, "mean_difference": 0.00667, "mean_absolute_difference_as_percent_of_the_mean_size": 0.5, "mean_absolute_difference_in_changes_between_members_as_percent_of_their_mean_size": 0.3}, "PBEsol against r²SCAN": {"on_each_member's_sign": {"agree": 3, "disagree": 0}, "on_each_pair's_order": {"agree": 3, "disagree": 0}, "mean_difference": -0.11, "mean_absolute_difference_as_percent_of_the_mean_size": 8.4, "mean_absolute_difference_in_changes_between_members_as_percent_of_their_mean_size": 7.7}}}]}